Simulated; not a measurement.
{"formula": "RbHPO3F", "space_group": "P2_1/c", "property": "relaxed structure and formation energy", "method": {"name": "r²SCAN", "program": "dft", "known_error": "On oxides and halides in our tests, it missed measured formation enthalpies by 0.07 eV per atom and volumes by 1% on average. Its competing phases and elements may have used any of our builds. Put on one zero, their energies agreed within 0.13 meV per atom in nine of ten, but about one magnetic run in fifty ended in another state."}, "notes": ["The hull is built from a list of measured and predicted phases of these elements, in the same method. Most of those were relaxed by a learned potential and then loosely by DFT, which in a few left the potential's cell as it was.", "A label such as Rb1 counts that element's sites, in the structure's order.", "The gap in r²SCAN is typically 20 to 30% too narrow, by our tests."], "caution": "Some of these results are doubtful; see the notes after them.", "values": {"formation_energy_eV_per_atom": -2.285, "energy_above_hull_meV_per_atom": 0, "cohesive_energy_eV_per_atom": 4.55, "band_gap_eV": 6.02, "gap_is_direct": true, "least_direct_gap_eV": 6.02, "density_g_per_cm3": 2.88, "volume_Å3_per_atom": 15.17, "magnetic_order": "none", "dimensions_of_bonding": 3, "is_polar": false, "nearest_neighbours_Å": {"H–O": 1.02, "P–O": 1.48, "P–F": 1.59, "Rb–O": 2.86}, "neighbours": {"Rb1": "8 O at 2.88 to 3.36 Å and 1 F at 3.13 Å [2 more O at 4.01 to 4.13 Å]", "Rb2": "6 O at 2.86 to 3.28 Å and 3 F (1 at 2.99, 1 at 3.08 and 1 at 3.11 Å) [1 more O at 3.72 Å]", "H1": "1 O at 1.03 Å, facing 1 O at 1.48 Å (O–H···O 173°)", "H2": "1 O at 1.02 Å, facing 1 O at 1.53 Å (O–H···O 176°)", "P1 and P2": "3 O at 1.48 to 1.57 Å and 1 F at 1.59 to 1.60 Å", "O1 and O5": "1 P at 1.48 to 1.49 Å and 3 Rb at 2.86 to 3.03 Å", "O2": "1 P at 1.50 Å and 2 Rb at 2.97 and 3.07 Å", "O3 and O6": "1 H at 1.02 to 1.03 Å, 1 P at 1.57 Å and 2 Rb at 3.12 to 3.36 Å", "O4": "1 H at 1.48 Å (bonded to another atom), 1 P at 1.50 Å and 2 Rb at 2.97 and 2.99 Å", "F1 and F2": "1 P at 1.59 to 1.60 Å and 2 Rb at 2.99 to 3.13 Å"}, "shortest_distances_of_other_pairs_Å": {"Rb–P": 3.49}, "lowest_mixture_of_other_formulas": [{"formula": "RbH2PO4", "space_group": "Fdd2", "share_of_atoms": 0.571, "formation_energy_eV_per_atom": -1.96, "structure_is_from": "the Materials Project"}, {"formula": "RbPO2F2", "space_group": "Pnma", "share_of_atoms": 0.429, "formation_energy_eV_per_atom": -2.707, "structure_is_from": "the Materials Project"}], "energy_above_that_mixture_meV_per_atom": -5}, "measured": ["Measured at an unlisted temperature: a = 7.465 Å, b = 15.551 Å, c = 9.109 Å and β = 126.82° (Zeitschrift für Kristallographie 218, 604, 2003; COD 8104149). The relaxed volume is 0.4% larger. In the measured cell, the relaxed fractional coordinates put every atom but H within 0.09 Å of its measured place, and every H within 0.36 Å. A measured place of H is often rough, above all where it was found with X-rays, which hardly see H and put it too near the atom that it is bonded to.", "Measured: volume 15.12 Å³/atom (diffraction)."], "structure": {"cell": {"a": 7.426, "b": 15.616, "c": 9.082, "beta": 126.22}, "sites": [["Rb", "4e", 0.0197, 0.0494, 0.2752], ["Rb", "4e", 0.316, 0.2038, 0.7534], ["H", "4e", 0.2111, 0.5947, 0.6072], ["H", "4e", 0.3464, 0.6191, 0.028], ["P", "4e", 0.1346, 0.7008, 0.7211], ["P", "4e", 0.4937, 0.0339, 0.2324], ["O", "4e", 0.0397, 0.2317, 0.3672], ["O", "4e", 0.1274, 0.6358, 0.8395], ["O", "4e", 0.1653, 0.6581, 0.5809], ["O", "4e", 0.2622, 0.5023, 0.6208], ["O", "4e", 0.3098, 0.0238, 0.6639], ["O", "4e", 0.5016, 0.1094, 0.3505], ["F", "4e", 0.3702, 0.7527, 0.3531], ["F", "4e", 0.4867, 0.5837, 0.4105]], "relaxed_in": "r²SCAN", "before_relaxation": {"source": "a measured one from the Crystallography Open Database", "space_group": "P2_1/c", "cell": {"a": 7.465, "b": 15.551, "c": 9.109, "beta": 126.82}, "sites": [["Rb", "4e", 0.019, 0.0483, 0.2754], ["Rb", "4e", 0.3216, 0.2046, 0.7547], ["H", "4e", 0.206, 0.611, 0.601], ["H", "4e", 0.404, 0.615, 0.051], ["P", "4e", 0.1271, 0.7027, 0.7197], ["P", "4e", 0.4914, 0.0334, 0.2329], ["O", "4e", 0.0497, 0.2308, 0.3683], ["O", "4e", 0.1247, 0.6388, 0.841], ["O", "4e", 0.153, 0.6599, 0.5789], ["O", "4e", 0.262, 0.5057, 0.6239], ["O", "4e", 0.3111, 0.0237, 0.6656], ["O", "4e", 0.4984, 0.1072, 0.3516], ["F", "4e", 0.3597, 0.749, 0.3487], ["F", "4e", 0.4992, 0.5838, 0.4117]]}}, "notes_on_the_results": {"notes": ["DFT reaches this structure both by itself and after a learned potential has taken the relaxation's first steps. No distortion of lower symmetry was looked for, except any that an order of spins or orbitals brings, so the crystal may be unstable against one.", "The formation energy is relative to bcc Rb, H₂ molecules, black P (measured enthalpies usually start from red P or else from white P, which lies higher), O₂ molecules and F₂ molecules.", "Learned potentials relaxed some other structures of this formula and put them higher, and DFT didn't calculate them, so one may still be lower. The nearest is in space group P2_1, and is estimated to lie about 30 meV per atom higher.", "The relaxed crystal is itself among the listed phases, one from the Materials Project, and the Materials Project or the COD lists a sample in its space group.", "No moments survive from a start with parallel spins.", "The band gap is direct, at Γ."]}, "run_times": {"relaxation_and_ground_state": ["The learned potential PET-MAD, first guess at the structure, which DFT may not use (56 atoms): 16 s on 4 vCPUs (Intel Xeon).", "r²SCAN single point, 3 runs (56 atoms): from 20 s to 29 s (both of those: 12 k-points, spin-polarised) on 16 vCPUs (AMD EPYC), summing to 74 s.", "r²SCAN relaxation, 2 runs (56 atoms): 22 s (8 k-points, 8 steps) and 25 s (12 k-points, 7 steps) on 16 vCPUs (AMD EPYC).", "r²SCAN single point with band energies, 2 runs (56 atoms, 12 k-points): 16 s (bands at 6 k-points) and 38 s (bands at 46 k-points) on 16 vCPUs (AMD EPYC).", "Together these used 48 vCPU-minutes."]}}